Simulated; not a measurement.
{"pair": "C–Sn", "atomic_numbers": [6, 50], "series": ["Short-range repulsion between C and another atom", "Short-range repulsion between Sn and another atom"], "about": "The energy of two neutral atoms as they're pushed together, over that of the separate atoms in the same method. It sets how an ion scatters and slows in plasma etching, sputtering and implantation. Each value is that of the lowest electronic state found with the nuclei at rest. A real collision can be too fast to stay in that state, and can eject electrons, and in a solid the neighbours change the last few eV.", "method": "All-electron calculations in PySCF, spin-unrestricted, with scalar relativity (spin-free X2C), Gaussian nuclei, density fitting and no spin–orbit coupling. The basis is Dyall's uncontracted all-electron triple-zeta one, to which we added even-tempered diffuse functions, and d and f functions in its gaps. It has no counterpoise correction. Of the functionals, r²SCAN is the main one, and only ωB97M-V has a term for dispersion.", "search": "At each distance r²SCAN searched the spins and the numbers of filled σ, π, δ and φ orbitals, in the like double-zeta basis, with real orbitals and the symmetry C2v. It moved one electron at a time, tried the neighbouring distances' configurations and orbitals, and tried opposite spins on the two atoms. The other methods ranked up to twelve of its configurations within 2 eV of its lowest, in that basis. Its own lowest few and each of theirs were then run in the triple-zeta basis, where each method gives its lowest. They all start from r²SCAN's orbitals, so they can miss a state that it puts higher or lacks, as where Hartree–Fock would part the two spins further, or slide into another of the same symmetry. No solution's stability was tested, so one may be a saddle point, and too high. For each free atom, up to eight within 2 eV were run in every method. A d-block atom was also run from every high-spin filling of its s and d orbitals, and of their hybrids. Under about 100 eV, Hartree–Fock then made a like search of its own for the pair, and gives the lower of its two results. MP2 and CCSD(T) weren't run on that search's states.", "correlated_methods": "CCSD(T) is unrestricted MP2 in the triple-zeta basis, plus the difference between CCSD(T) and MP2 in the double-zeta one, without its highest empty orbitals. For the pair it's the lowest over the configurations that are lowest in r²SCAN, ωB97M-V or MP2. A run with an amplitude over 0.6 has broken down, and isn't counted, for the pair or for an atom. CCSD(T) also needs the same Hartree–Fock determinant in both bases. So under 100 eV it isn't given where a jump in the difference between their MP2 correlation energies suggests otherwise, as at about 0.2% of points. MP2 and CCSD(T) correlate the outer 28 of the 56 electrons, and are given only at distances where a gap still lies between those and the rest. In MP2 tests of four heavy pairs that freeze shallow shells, that raised the repulsion by up to 4% at 20 to 110 eV, and by up to 16% at a few eV.", "formulas": "ZBL, Kr–C and Molière aren't calculations of this pair. They're the general screened Coulomb formulas that simulators of sputtering and implantation use, with the last two on Firsov's screening length, as in SDTrimSP's manual (Mutzke et al., report IPP 2019-02).", "numerical_checks": "A sample of 89 pairs was searched again, about twice as widely. Atoms with open d shells are the hardest to search, and there is one such atom in 39 of those pairs, and two in 14. Of the sample's 1845 distances, the second search was over 0.05 eV lower at 5 (at worst by 0.08 eV, for Mg–La at 2.2 Å, or 4% of its energy of 2.11 eV), and the first at 4 (at worst by 0.12 eV, for Br–Zr at 2 Å, or 7.1% of its energy of -1.67 eV). At 24 test geometries of 12 pairs, a much finer grid, exact integrals on the same density, and dropping fewer nearly dependent functions each moved r²SCAN's repulsion by at most 0.004 eV, and at most 0.7%.", "lab_check": "This sort of pair hasn't been checked against measurements, which we have only for pairs of noble gases. Pairs of noble gases missed our check against 26 curves of 14 pairs, which were fitted to the scattering of fast beams between 1954 and 1974, and mostly come from one review (Leonas, Sov. Phys. Usp. 15, 266 (1973)). At the middles of those curves, from 0.4 to 78 eV, r²SCAN's closest approach is off by a mean 5.4% (the mark was 5%, the signed mean is +3.7% and the worst 13%), CCSD(T)'s by 5.4% and the ZBL formula's by 9.7%. In its changes between pairs, of a mean 0.61 Å, r²SCAN is off by 21% (the mark was a third), with the right sign in 219 of the 222 over 0.1 Å.", "free_atoms_in_r²SCAN": {"C": {"spin": 2, "highest_filled_level_eV": -6.57}, "Sn": {"spin": 2, "highest_filled_level_eV": -4.41}}, "energies_eV": [{"distance_Å": 0.15, "r²SCAN": 9861.8, "LDA": 9851.7, "PBE0": 9860.0, "ωB97M-V": 9862.0, "Hartree–Fock": 9869.5, "MP2": 9863.5, "CCSD(T)": 9864.4, "ZBL": 9988.1, "Kr–C": 9759.7, "Molière": 9367.7}, {"distance_Å": 0.2, "r²SCAN": 5775.9, "LDA": 5766.5, "PBE0": 5775.0, "ωB97M-V": 5776.8, "Hartree–Fock": 5784.9, "MP2": 5779.2, "CCSD(T)": 5780.0, "ZBL": 5739.1, "Kr–C": 5621.3, "Molière": 5442.5}, {"distance_Å": 0.25, "r²SCAN": 3607.6, "LDA": 3599.5, "PBE0": 3606.8, "ωB97M-V": 3608.1, "Hartree–Fock": 3614.8, "MP2": 3609.3, "CCSD(T)": 3610.1, "ZBL": 3581.4, "Kr–C": 3532.2, "Molière": 3481.9}, {"distance_Å": 0.3, "r²SCAN": 2365.0, "LDA": 2357.9, "PBE0": 2364.4, "ωB97M-V": 2365.4, "Hartree–Fock": 2370.9, "MP2": 2365.7, "CCSD(T)": 2366.4, "ZBL": 2362.5, "Kr–C": 2348.0, "Molière": 2377.5}, {"distance_Å": 0.35, "r²SCAN": 1627.3, "LDA": 1620.8, "PBE0": 1626.8, "ωB97M-V": 1627.8, "Hartree–Fock": 1632.6, "MP2": 1627.6, "CCSD(T)": 1628.3, "ZBL": 1623.7, "Kr–C": 1624.0, "Molière": 1699.5}, {"distance_Å": 0.4, "r²SCAN": 1168.4, "LDA": 1162.3, "PBE0": 1168.0, "ωB97M-V": 1168.9, "Hartree–Fock": 1173.3, "MP2": 1168.6, "CCSD(T)": 1169.2, "ZBL": 1152.3, "Kr–C": 1157.4, "Molière": 1255.8}, {"distance_Å": 0.45, "r²SCAN": 862.8, "LDA": 857.1, "PBE0": 862.3, "ωB97M-V": 863.2, "Hartree–Fock": 867.4, "MP2": 863.0, "CCSD(T)": 863.5, "ZBL": 839.2, "Kr–C": 844.7, "Molière": 950.6}, {"distance_Å": 0.5, "r²SCAN": 643.8, "LDA": 638.5, "PBE0": 643.3, "ωB97M-V": 644.2, "Hartree–Fock": 648.2, "MP2": 643.9, "CCSD(T)": 644.5, "ZBL": 624.4, "Kr–C": 628.8, "Molière": 732.8}, {"distance_Å": 0.6, "r²SCAN": 362.1, "LDA": 357.8, "PBE0": 361.7, "ωB97M-V": 362.4, "Hartree–Fock": 366.0, "MP2": 361.7, "CCSD(T)": 362.5, "ZBL": 363.6, "Kr–C": 365.3, "Molière": 452.6}, {"distance_Å": 0.7, "r²SCAN": 209.7, "LDA": 206.1, "PBE0": 209.4, "ωB97M-V": 209.9, "Hartree–Fock": 213.4, "MP2": 209.1, "CCSD(T)": 209.9, "ZBL": 222.9, "Kr–C": 223.1, "Molière": 289.5}, {"distance_Å": 0.8, "r²SCAN": 126.0, "LDA": 123.0, "PBE0": 125.9, "ωB97M-V": 126.2, "Hartree–Fock": 129.8, "MP2": 125.4, "CCSD(T)": 126.3, "ZBL": 142.1, "Kr–C": 141.6, "Molière": 189.6}, {"distance_Å": 0.9, "r²SCAN": 78.05, "LDA": 75.36, "PBE0": 78.0, "ωB97M-V": 78.17, "Hartree–Fock": 81.79, "MP2": 77.33, "CCSD(T)": 78.24, "ZBL": 93.24, "Kr–C": 92.59, "Molière": 126.3}, {"distance_Å": 1.0, "r²SCAN": 48.99, "LDA": 46.54, "PBE0": 48.98, "ωB97M-V": 49.11, "Hartree–Fock": 52.77, "MP2": 48.27, "CCSD(T)": 49.15, "ZBL": 62.67, "Kr–C": 61.96, "Molière": 85.2}, {"distance_Å": 1.1, "r²SCAN": 30.55, "LDA": 28.29, "PBE0": 30.58, "ωB97M-V": 30.71, "Hartree–Fock": 34.41, "MP2": 29.86, "CCSD(T)": 30.68, "ZBL": 42.97, "Kr–C": 42.22, "Molière": 58.09}, {"distance_Å": 1.2, "r²SCAN": 18.45, "LDA": 16.35, "PBE0": 18.53, "ωB97M-V": 18.69, "Hartree–Fock": 22.38, "MP2": 17.82, "CCSD(T)": 18.54, "ZBL": 29.97, "Kr–C": 29.19, "Molière": 39.93}, {"distance_Å": 1.3, "r²SCAN": 10.44, "LDA": 8.474, "PBE0": 10.54, "ωB97M-V": 10.72, "Hartree–Fock": 14.37, "MP2": 9.869, "CCSD(T)": 10.44, "ZBL": 21.23, "Kr–C": 20.41, "Molière": 27.65}, {"distance_Å": 1.4, "r²SCAN": 5.176, "LDA": 3.332, "PBE0": 5.295, "ωB97M-V": 5.5, "Hartree–Fock": 8.88, "MP2": 4.681, "CCSD(T)": 5.099, "ZBL": 15.25, "Kr–C": 14.4, "Molière": 19.25}, {"distance_Å": 1.5, "r²SCAN": 1.823, "LDA": 0.081, "PBE0": 1.952, "ωB97M-V": 2.164, "Hartree–Fock": 4.885, "MP2": 1.391, "CCSD(T)": 1.675, "ZBL": 11.09, "Kr–C": 10.24, "Molière": 13.48}, {"distance_Å": 1.6, "r²SCAN": -0.276, "LDA": -1.863, "PBE0": -0.2, "ωB97M-V": 0.043, "Hartree–Fock": 2.067, "MP2": -0.603, "CCSD(T)": -0.414, "ZBL": 8.164, "Kr–C": 7.321, "Molière": 9.477}, {"distance_Å": 1.8, "r²SCAN": -2.776, "LDA": -3.879, "PBE0": -2.662, "ωB97M-V": -2.426, "Hartree–Fock": -0.779, "MP2": -2.265, "CCSD(T)": -2.435, "ZBL": 4.569, "Kr–C": 3.8, "Molière": 4.739}], "closest_approach": {"about": "The turning point of a head-on collision with that energy in the centre-of-mass frame, by interpolating each method's energies.", "values": [{"energy_eV": 1, "distance_Å": {"r²SCAN": 1.534, "LDA": 1.466, "PBE0": 1.539, "ωB97M-V": 1.55, "Hartree–Fock": 1.651, "MP2": 1.516, "CCSD(T)": 1.527, "ZBL": 2.392, "Kr–C": 2.221, "Molière": 2.262}, "formulas'_errors_in_%_of_r²SCAN's_distance": {"ZBL": 55.9, "Kr–C": 44.7, "Molière": 47.4}, "of_the_methods_but_Hartree–Fock": {"spread_in_%_of_r²SCAN's_distance": 5.5, "against_ZBL": "all stop the atoms closer together"}}, {"energy_eV": 3, "distance_Å": {"r²SCAN": 1.459, "LDA": 1.408, "PBE0": 1.464, "ωB97M-V": 1.47, "Hartree–Fock": 1.563, "MP2": 1.445, "CCSD(T)": 1.455, "ZBL": 1.954, "Kr–C": 1.873, "Molière": 1.934}, "formulas'_errors_in_%_of_r²SCAN's_distance": {"ZBL": 33.9, "Kr–C": 28.4, "Molière": 32.5}, "of_the_methods_but_Hartree–Fock": {"spread_in_%_of_r²SCAN's_distance": 4.2, "against_ZBL": "all stop the atoms closer together"}}, {"energy_eV": 10, "distance_Å": {"r²SCAN": 1.307, "LDA": 1.277, "PBE0": 1.309, "ωB97M-V": 1.312, "Hartree–Fock": 1.377, "MP2": 1.298, "CCSD(T)": 1.307, "ZBL": 1.533, "Kr–C": 1.507, "Molière": 1.585}, "formulas'_errors_in_%_of_r²SCAN's_distance": {"ZBL": 17.3, "Kr–C": 15.3, "Molière": 21.3}, "of_the_methods_but_Hartree–Fock": {"spread_in_%_of_r²SCAN's_distance": 2.6, "against_ZBL": "all stop the atoms closer together"}}, {"energy_eV": 30, "distance_Å": {"r²SCAN": 1.104, "LDA": 1.089, "PBE0": 1.104, "ωB97M-V": 1.105, "Hartree–Fock": 1.132, "MP2": 1.099, "CCSD(T)": 1.105, "ZBL": 1.2, "Kr–C": 1.192, "Molière": 1.278}, "formulas'_errors_in_%_of_r²SCAN's_distance": {"ZBL": 8.7, "Kr–C": 8.0, "Molière": 15.8}, "of_the_methods_but_Hartree–Fock": {"spread_in_%_of_r²SCAN's_distance": 1.5, "against_ZBL": "all stop the atoms closer together"}}, {"energy_eV": 100, "distance_Å": {"r²SCAN": 0.848, "LDA": 0.842, "PBE0": 0.848, "ωB97M-V": 0.848, "Hartree–Fock": 0.856, "MP2": 0.846, "CCSD(T)": 0.848, "ZBL": 0.883, "Kr–C": 0.881, "Molière": 0.959}, "formulas'_errors_in_%_of_r²SCAN's_distance": {"ZBL": 4.2, "Kr–C": 4.0, "Molière": 13.1}, "of_the_methods_but_Hartree–Fock": {"spread_in_%_of_r²SCAN's_distance": 0.7, "against_ZBL": "all stop the atoms closer together"}}, {"energy_eV": 300, "distance_Å": {"r²SCAN": 0.634, "LDA": 0.631, "PBE0": 0.634, "ωB97M-V": 0.634, "Hartree–Fock": 0.636, "MP2": 0.634, "CCSD(T)": 0.634, "ZBL": 0.638, "Kr–C": 0.639, "Molière": 0.692}, "formulas'_errors_in_%_of_r²SCAN's_distance": {"ZBL": 0.7, "Kr–C": 0.8, "Molière": 9.1}, "of_the_methods_but_Hartree–Fock": {"spread_in_%_of_r²SCAN's_distance": 0.4, "against_ZBL": "all stop the atoms closer together"}}, {"energy_eV": 1000, "distance_Å": {"r²SCAN": 0.4253, "LDA": 0.4243, "PBE0": 0.4252, "ωB97M-V": 0.4254, "Hartree–Fock": 0.4261, "MP2": 0.4253, "CCSD(T)": 0.4254, "ZBL": 0.4219, "Kr–C": 0.4228, "Molière": 0.4406}, "formulas'_errors_in_%_of_r²SCAN's_distance": {"ZBL": -0.8, "Kr–C": -0.6, "Molière": 3.6}, "of_the_methods_but_Hartree–Fock": {"spread_in_%_of_r²SCAN's_distance": 0.3, "against_ZBL": "all stop the atoms farther apart"}}, {"energy_eV": 3000, "distance_Å": {"r²SCAN": 0.2712, "LDA": 0.2709, "PBE0": 0.2711, "ωB97M-V": 0.2712, "Hartree–Fock": 0.2714, "MP2": 0.2712, "CCSD(T)": 0.2712, "ZBL": 0.2706, "Kr–C": 0.2693, "Molière": 0.2687}, "formulas'_errors_in_%_of_r²SCAN's_distance": {"ZBL": -0.2, "Kr–C": -0.7, "Molière": -0.9}, "of_the_methods_but_Hartree–Fock": {"spread_in_%_of_r²SCAN's_distance": 0.1, "against_ZBL": "all stop the atoms farther apart"}}]}, "momentum_transfer_cross_section": {"about": "The classical scattering integral of 1 − cos θ over the impact area, at that energy in the centre-of-mass frame, by our own quadrature. A calculated curve counts only where it's positive, so the pair's attraction is left out. The nuclear stopping is the energy that the moving atom loses to one at rest, integrated over the impact area, and so is that area times half its loss in a head-on collision. It's for the elements' mean masses, and leaves out electronic stopping.", "values": [{"energy_eV": 100, "area_Å²": {"r²SCAN": 2.72, "LDA": 2.67, "PBE0": 2.72, "ωB97M-V": 2.72, "Hartree–Fock": 2.79, "MP2": 2.7, "CCSD(T)": 2.72, "ZBL": 2.98, "Kr–C": 2.97, "Molière": 3.48}, "formulas'_errors_in_%_of_r²SCAN's_area": {"ZBL": 9.6, "Kr–C": 9.2, "Molière": 28.2}, "nuclear_stopping": {"C on Sn": {"energy_in_the_laboratory_eV": 110, "eV_Å²": {"r²SCAN": 49.9, "ZBL": 54.7}}, "Sn on C": {"energy_in_the_laboratory_eV": 1088, "eV_Å²": {"r²SCAN": 494.0, "ZBL": 541.0}}}}, {"energy_eV": 300, "area_Å²": {"r²SCAN": 1.56, "LDA": 1.55, "PBE0": 1.56, "ωB97M-V": 1.56, "Hartree–Fock": 1.58, "MP2": 1.56, "CCSD(T)": 1.56, "ZBL": 1.62, "Kr–C": 1.62, "Molière": 1.92}, "formulas'_errors_in_%_of_r²SCAN's_area": {"ZBL": 3.6, "Kr–C": 3.7, "Molière": 22.9}, "nuclear_stopping": {"C on Sn": {"energy_in_the_laboratory_eV": 330, "eV_Å²": {"r²SCAN": 86.1, "ZBL": 89.2}}, "Sn on C": {"energy_in_the_laboratory_eV": 3265, "eV_Å²": {"r²SCAN": 851.0, "ZBL": 881.0}}}}, {"energy_eV": 1000, "area_Å²": {"r²SCAN": 0.759, "LDA": 0.755, "PBE0": 0.758, "ωB97M-V": 0.759, "Hartree–Fock": 0.761, "MP2": 0.759, "CCSD(T)": 0.759, "ZBL": 0.745, "Kr–C": 0.748, "Molière": 0.847}, "formulas'_errors_in_%_of_r²SCAN's_area": {"ZBL": -1.8, "Kr–C": -1.4, "Molière": 11.7}, "nuclear_stopping": {"C on Sn": {"energy_in_the_laboratory_eV": 1101, "eV_Å²": {"r²SCAN": 139.0, "ZBL": 137.0}}, "Sn on C": {"energy_in_the_laboratory_eV": 10883, "eV_Å²": {"r²SCAN": 1380.0, "ZBL": 1350.0}}}}, {"energy_eV": 3000, "area_Å²": {"r²SCAN": 0.33, "LDA": 0.329, "PBE0": 0.33, "ωB97M-V": 0.33, "Hartree–Fock": 0.331, "MP2": 0.33, "CCSD(T)": 0.33, "ZBL": 0.327, "Kr–C": 0.327, "Molière": 0.34}, "formulas'_errors_in_%_of_r²SCAN's_area": {"ZBL": -0.9, "Kr–C": -1.0, "Molière": 3.2}, "nuclear_stopping": {"C on Sn": {"energy_in_the_laboratory_eV": 3304, "eV_Å²": {"r²SCAN": 182.0, "ZBL": 180.0}}, "Sn on C": {"energy_in_the_laboratory_eV": 32650, "eV_Å²": {"r²SCAN": 1800.0, "ZBL": 1780.0}}}}]}, "electronic_states": {"about": "In r²SCAN. The screening is the energy as a share of the bare nuclei's repulsion. The spin is the excess of electrons with one spin over those with the other, or 2S. Where S² is well over S(S + 1), the determinant mixes several spin states, and its spin needn't be the true ground state's. Other methods' spins are given where their lowest configuration's differs. A dipole is positive if the second atom's end is. The next configuration's energy is over the lowest's, and is given only where one that was run lies within 1 eV. It has to differ in its numbers of σ, π, δ or φ electrons, or of doubly filled orbitals.", "values": [{"distance_Å": 0.15, "screening": 0.342, "electrons": "24 σ, 24 π, 8 δ", "spin": 0, "S²": 0.0, "highest_filled_level_eV": -7.92, "dipole_D": -0.26, "starts_tried": 4}, {"distance_Å": 0.2, "screening": 0.267, "electrons": "24 σ, 24 π, 8 δ", "spin": 0, "S²": 0.0, "highest_filled_level_eV": -7.79, "dipole_D": -0.01, "starts_tried": 5}, {"distance_Å": 0.25, "screening": 0.209, "electrons": "24 σ, 24 π, 8 δ", "spin": 0, "S²": 0.0, "highest_filled_level_eV": -7.84, "dipole_D": 0.17, "starts_tried": 5}, {"distance_Å": 0.3, "screening": 0.164, "electrons": "24 σ, 24 π, 8 δ", "spin": 0, "S²": 0.0, "highest_filled_level_eV": -7.33, "dipole_D": -0.03, "starts_tried": 5}, {"distance_Å": 0.35, "screening": 0.132, "electrons": "24 σ, 24 π, 8 δ", "spin": 0, "S²": 0.0, "highest_filled_level_eV": -7.12, "dipole_D": -0.6, "starts_tried": 5}, {"distance_Å": 0.4, "screening": 0.108, "electrons": "24 σ, 24 π, 8 δ", "spin": 0, "S²": 0.0, "highest_filled_level_eV": -7.29, "dipole_D": -1.44, "starts_tried": 5}, {"distance_Å": 0.45, "screening": 0.0899, "electrons": "24 σ, 24 π, 8 δ", "spin": 0, "S²": 0.0, "highest_filled_level_eV": -7.27, "dipole_D": -1.71, "starts_tried": 5}, {"distance_Å": 0.5, "screening": 0.0745, "electrons": "24 σ, 24 π, 8 δ", "spin": 0, "S²": 0.0, "highest_filled_level_eV": -7.02, "dipole_D": -1.4, "starts_tried": 5}, {"distance_Å": 0.6, "screening": 0.0503, "electrons": "24 σ, 24 π, 8 δ", "spin": 0, "S²": 0.0, "highest_filled_level_eV": -6.99, "dipole_D": -1.09, "starts_tried": 5}, {"distance_Å": 0.7, "screening": 0.034, "electrons": "24 σ, 24 π, 8 δ", "spin": 0, "S²": 0.0, "highest_filled_level_eV": -7.13, "dipole_D": -0.73, "starts_tried": 5}, {"distance_Å": 0.8, "screening": 0.0233, "electrons": "24 σ, 24 π, 8 δ", "spin": 0, "S²": 0.0, "highest_filled_level_eV": -7.31, "dipole_D": -0.17, "starts_tried": 5}, {"distance_Å": 0.9, "screening": 0.0163, "electrons": "24 σ, 24 π, 8 δ", "spin": 0, "S²": 0.0, "highest_filled_level_eV": -7.45, "dipole_D": 0.45, "starts_tried": 5}, {"distance_Å": 1.0, "screening": 0.0113, "electrons": "24 σ, 24 π, 8 δ", "spin": 0, "S²": 0.0, "highest_filled_level_eV": -7.49, "dipole_D": 1.01, "starts_tried": 5}, {"distance_Å": 1.1, "screening": 0.00778, "electrons": "24 σ, 24 π, 8 δ", "spin": 0, "S²": 0.0, "highest_filled_level_eV": -7.39, "dipole_D": 1.45, "starts_tried": 5}, {"distance_Å": 1.2, "screening": 0.00513, "electrons": "24 σ, 24 π, 8 δ", "spin": 0, "S²": 0.0, "highest_filled_level_eV": -7.18, "dipole_D": 1.77, "starts_tried": 12}, {"distance_Å": 1.3, "screening": 0.00314, "electrons": "24 σ, 24 π, 8 δ", "spin": 0, "S²": 0.0, "highest_filled_level_eV": -6.92, "dipole_D": 2.02, "starts_tried": 14}, {"distance_Å": 1.4, "screening": 0.00168, "electrons": "24 σ, 24 π, 8 δ", "spin": 0, "S²": 0.0, "highest_filled_level_eV": -6.65, "dipole_D": 2.23, "starts_tried": 14}, {"distance_Å": 1.5, "screening": 0.000633, "electrons": "24 σ, 24 π, 8 δ", "spin": 0, "S²": 0.0, "highest_filled_level_eV": -6.4, "dipole_D": 2.44, "spin_in_other_methods": {"Hartree–Fock": 2}, "next_configuration_eV": 0.54, "starts_tried": 15}, {"distance_Å": 1.6, "screening": -0.000102, "electrons": "25 σ, 23 π, 8 δ", "spin": 2, "S²": 2.02, "highest_filled_level_eV": -5.95, "dipole_D": 1.59, "spin_in_other_methods": {"LDA": 0, "MP2": 0, "CCSD(T)": 0}, "next_configuration_eV": 0.07, "starts_tried": 21}, {"distance_Å": 1.8, "screening": -0.00116, "electrons": "25 σ, 23 π, 8 δ", "spin": 2, "S²": 2.06, "highest_filled_level_eV": -5.41, "dipole_D": 2.02, "spin_in_other_methods": {"MP2": 0}, "next_configuration_eV": 0.93, "starts_tried": 29}]}, "convergence_with_the_basis": [{"distance_Å": 0.25, "r²SCAN_eV": {"double_zeta": 3616.4, "triple_zeta": 3607.6, "quadruple_zeta": 3606.5}, "triple_over_quadruple_in_%": 0.0}, {"distance_Å": 0.6, "r²SCAN_eV": {"double_zeta": 366.9, "triple_zeta": 362.1, "quadruple_zeta": 361.5}, "triple_over_quadruple_in_%": 0.2}, {"distance_Å": 1.1, "r²SCAN_eV": {"double_zeta": 31.43, "triple_zeta": 30.55, "quadruple_zeta": 30.44}, "triple_over_quadruple_in_%": 0.4}, {"distance_Å": 1.5, "r²SCAN_eV": {"double_zeta": 1.97, "triple_zeta": 1.823, "quadruple_zeta": 1.803}, "triple_over_quadruple_in_%": 1.1}], "against_VASP": {"about": "How close VASP's PAW files can come. These are other runs than those above: r²SCAN without spin and with Fermi smearing of 0.3 eV, for the pair and its atoms, so that both codes treat spin and occupations alike. The values are free energies. VASP had its PBE-made files, a cubic box of 11 Å and the stated cutoff. Its error is against PySCF with all electrons, and includes those of its frozen cores, its overlapping spheres, its cutoff and its box, and that of PySCF's basis. The box's reached 3.5% in tests with Cs, at 3 eV. VASP's error is given as a percentage only where the all-electron repulsion is over 3 eV. A null is a run that didn't converge or finish, as VASP's may not where its spheres overlap far.", "values": [{"distance_Å": 0.7, "all_electrons_eV": 208.7, "VASP_eV": {"C and Sn at 400 eV": 126.2, "C and Sn_d at 400 eV": 204.7, "C_h_GW and Sn_sv_GW at 900 eV": 188.7}, "error_in_%": {"C and Sn at 400 eV": -39.5, "C and Sn_d at 400 eV": -1.9, "C_h_GW and Sn_sv_GW at 900 eV": -9.6}}, {"distance_Å": 0.8, "all_electrons_eV": 125.1, "VASP_eV": {"C and Sn at 400 eV": 89.42, "C and Sn_d at 400 eV": 129.7, "C_h_GW and Sn_sv_GW at 900 eV": 117.8}, "error_in_%": {"C and Sn at 400 eV": -28.5, "C and Sn_d at 400 eV": 3.7, "C_h_GW and Sn_sv_GW at 900 eV": -5.8}}, {"distance_Å": 0.9, "all_electrons_eV": 77.06, "VASP_eV": {"C and Sn at 400 eV": 62.38, "C and Sn_d at 400 eV": 81.35, "C_h_GW and Sn_sv_GW at 900 eV": 75.49}, "error_in_%": {"C and Sn at 400 eV": -19.1, "C and Sn_d at 400 eV": 5.6, "C_h_GW and Sn_sv_GW at 900 eV": -2.0}}, {"distance_Å": 1.0, "all_electrons_eV": 48.0, "VASP_eV": {"C and Sn at 400 eV": 42.5, "C and Sn_d at 400 eV": 50.78, "C_h_GW and Sn_sv_GW at 900 eV": 48.04}, "error_in_%": {"C and Sn at 400 eV": -11.5, "C and Sn_d at 400 eV": 5.8, "C_h_GW and Sn_sv_GW at 900 eV": 0.1}}, {"distance_Å": 1.1, "all_electrons_eV": 29.55, "VASP_eV": {"C and Sn at 400 eV": 27.96, "C and Sn_d at 400 eV": 31.1, "C_h_GW and Sn_sv_GW at 900 eV": 29.74}, "error_in_%": {"C and Sn at 400 eV": -5.4, "C and Sn_d at 400 eV": 5.2, "C_h_GW and Sn_sv_GW at 900 eV": 0.6}}, {"distance_Å": 1.2, "all_electrons_eV": 17.46, "VASP_eV": {"C and Sn at 400 eV": 17.39, "C and Sn_d at 400 eV": 18.11, "C_h_GW and Sn_sv_GW at 900 eV": 17.53}, "error_in_%": {"C and Sn at 400 eV": -0.4, "C and Sn_d at 400 eV": 3.7, "C_h_GW and Sn_sv_GW at 900 eV": 0.4}}, {"distance_Å": 1.3, "all_electrons_eV": 9.438, "VASP_eV": {"C and Sn at 400 eV": 9.823, "C and Sn_d at 400 eV": 9.582, "C_h_GW and Sn_sv_GW at 900 eV": 9.429}, "error_in_%": {"C and Sn at 400 eV": 4.1, "C and Sn_d at 400 eV": 1.5, "C_h_GW and Sn_sv_GW at 900 eV": -0.1}}, {"distance_Å": 1.4, "all_electrons_eV": 4.147, "VASP_eV": {"C and Sn at 400 eV": 4.54, "C and Sn_d at 400 eV": 4.088, "C_h_GW and Sn_sv_GW at 900 eV": 4.12}, "error_in_%": {"C and Sn at 400 eV": 9.5, "C and Sn_d at 400 eV": -1.4, "C_h_GW and Sn_sv_GW at 900 eV": -0.7}}, {"distance_Å": 1.5, "all_electrons_eV": 0.716, "VASP_eV": {"C and Sn at 400 eV": 0.986, "C and Sn_d at 400 eV": 0.619, "C_h_GW and Sn_sv_GW at 900 eV": 0.69}}, {"distance_Å": 1.6, "all_electrons_eV": -1.465, "VASP_eV": {"C and Sn at 400 eV": -1.307, "C and Sn_d at 400 eV": -1.535, "C_h_GW and Sn_sv_GW at 900 eV": -1.484}}, {"distance_Å": 1.8, "all_electrons_eV": -3.586, "VASP_eV": {"C and Sn at 400 eV": -3.528, "C and Sn_d at 400 eV": -3.6, "C_h_GW and Sn_sv_GW at 900 eV": -3.596}}, {"distance_Å": 2.0, "all_electrons_eV": -4.125, "VASP_eV": {"C and Sn at 400 eV": -4.105, "C and Sn_d at 400 eV": -4.126, "C_h_GW and Sn_sv_GW at 900 eV": -4.132}}]}, "run_times": ["a free atom's levels in PySCF, in r²SCAN and then Hartree–Fock, to choose its frozen core, 2 runs (1 atoms): 2 to 9 s each on 16 vCPUs (AMD EPYC).", "all-electron runs of a free atom in PySCF: a search of its configurations in r²SCAN, and then LDA, PBE0, ωB97M-V, Hartree–Fock, MP2 and CCSD(T), 2 runs (1 atoms): 6 to 44 s each on 16 vCPUs (AMD EPYC).", "all-electron runs of the pair at each distance in PySCF: a search of its configurations in r²SCAN, and then LDA, PBE0, ωB97M-V, Hartree–Fock, MP2 and CCSD(T) (2 atoms): 1,104 s on 32 vCPUs (AMD EPYC).", "a search of the pair's configurations, in all-electron Hartree–Fock in PySCF (2 atoms): 284 s on 16 vCPUs (AMD EPYC).", "all-electron r²SCAN single points without spin in PySCF, of the pair and its atoms (2 atoms): 78 s on 16 vCPUs (AMD EPYC)."]}